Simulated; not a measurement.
{"material": "amorphous SiO₂/largely crystalline HfO₂ with an oxide layer of 50% Ce and 50% Ga", "family": "dipole layers between amorphous silica and largely crystalline hafnia", "design": {"dopant": "Ce", "codopant": "Ga", "share": 50}, "added_cations_1e14_per_cm2": {"Ce": 3.63, "Ga": 3.63}, "method": "Learned potentials made this structure. NEP89 quenched the two films, and PET-MAD relaxed them, and then, with every mass set to 25 u, melted the middle of the stack at 5000 K, held it at 3200 K for 4.5 ps, cooled it to 1400 K in 9 ps and then to 100 K, and relaxed it. r²SCAN at 500 eV (PAW, Γ point, dipole correction) then relaxed it for up to 12 steps, towards 0.12 eV/Å. Atoms tagged 0 stayed where the potentials put them, and those tagged 2 moved as one body. The undoped stacks' and crystalline oxides' values were calculated beforehand in the DFT code, with the same PAW files. A threshold shift is the vacuum step of a blank, which is the same stack with a layer of HfO₂, less this stack's.", "check_against_measurements": "This method missed its check: for six elements, differences between mean shifts were 0.32 V off, where 0.25 was allowed and predicting no change gives 0.44. That supports a large change's direction, and not its size. The other quantities are unchecked. No measured shift was compared for Ce. No measured shift was compared for Ga.", "limits": "There is no silicon channel, gate metal or fixed charge, and the layer was put at the interface by hand. The potentials have no explicit long-range electrostatics. PET-MAD's energies favour large dipoles more than r²SCAN's do, so it probably exaggerates differences between layers. The slab's free faces can set its gap. The melt's height is fixed by an assumed volume for each oxide, which the added thickness mostly repeats.", "note": "This is one small glass. Its step scatters from glass to glass by 0.6 to 1.2 V, depending on the layer, so only the mean of many is a prediction. A state's shares are as the DFT code divides it among the atoms, and another division would give other shares.", "zero_of_the_shifts": "The blank only adds HfO₂ to HfO₂, which should shift nothing, yet its vacuum step lies 0.26 ± 0.05 V from that of the stack with no layer, for an unknown cause. So the zero of these shifts is unsure by about that much, and those from the blank were mostly more negative than the measured ones. This layer's mean shift is negative from the blank and positive from the stack with no layer, so the calculation doesn't show which way it moves a threshold.", "threshold_shift_of_all_cells_V": {"mean": -0.253, "standard_error": 0.059, "cells": 126, "mean_from_the_stack_with_no_layer": 0.024}, "r2SCAN": {"vacuum_step_hafnia_less_silica_eV": -0.676, "slab_gap_eV": 1.647, "highest_filled_state_shares": {"O": 0.95, "Si": 0.0, "Hf": 0.04, "Ce": 0.0, "Ga": 0.0}, "lowest_empty_state_shares": {"O": 0.04, "Si": 0.0, "Hf": 0.0, "Ce": 0.95, "Ga": 0.0}, "threshold_shift_V": -0.895, "largest_force_left_eV_per_angstrom": 0.068, "dopants": {"Ce": {"effective_coordination_number": 4.77, "oxygen_bond_angstrom": 2.198, "share_of_its_oxygens_on_Si": 0.17, "share_of_its_oxygens_on_Hf": 0.78}, "Ga": {"effective_coordination_number": 3.91, "oxygen_bond_angstrom": 1.847, "share_of_its_oxygens_on_Si": 0.21, "share_of_its_oxygens_on_Hf": 0.64}}, "Si_O_Si_bridges": 44, "oxygens_on_one_Si": 8, "O_O_bonds": 0}, "structure_from_the_learned_potentials": {"cell_angstrom": [10.5, 10.5, 29.0], "elements": "O Si Si O O Si Si O O Si O O O O O O Si Si O O O O O Si O O O O O Si O O Si Si Si O O O O O Si O Si O O Si O Si O O O O O O Si Si Si O Si O Si O O O O O Si Si Si O O O O O O O Hf O O Hf Hf O Hf O Hf O O Hf O O O Hf O O Hf O Hf O O Hf O O O O Hf O O O Hf Hf O O O Hf O Hf O Hf O O O Hf O Hf O Hf O O O Hf O O Hf O O Hf O Hf O O O Hf O O Ce O Ga Ga Ce Ga O O O O O Ga O O O O O O Ce O Ce O", "tags": "0111011010010010000011001111000001011000110100110100011000110100110110001221211212112121121222211112112222122112222121112112211212111221221121221111111111111111111111", "positions_angstrom": [[3.617, 1.126, 7.367], [10.159, 0.939, 11.744], [6.532, 1.47, 10.685], [7.617, 0.807, 9.747], [2.63, 7.328, 5.54], [5.488, 5.062, 13.577], [2.34, 10.347, 10.618], [6.095, 4.151, 5.777], [7.82, 2.789, 14.809], [1.507, 3.139, 6.163], [9.418, 0.23, 5.994], [6.839, 4.483, 17.662], [2.141, 4.634, 5.924], [0.182, 6.115, 5.986], [6.083, 2.922, 10.166], [10.441, 2.784, 5.83], [6.279, 2.517, 5.967], [1.749, 6.162, 6.316], [7.219, 9.412, 6.845], [8.988, 1.961, 7.917], [3.466, 10.311, 11.866], [8.949, 10.371, 12.026], [2.459, 2.173, 5.266], [8.832, 9.543, 6.946], [6.907, 5.325, 12.768], [5.343, 0.402, 10.478], [8.093, 7.181, 10.912], [8.903, 8.599, 16.138], [9.32, 8.074, 6.55], [2.61, 7.685, 8.636], [4.846, 8.746, 6.307], [6.202, 2.205, 7.566], [6.778, 5.261, 6.767], [7.537, 0.067, 12.839], [9.443, 6.507, 6.922], [1.082, 0.147, 11.619], [4.712, 6.496, 13.637], [1.699, 2.822, 7.758], [9.465, 6.393, 8.553], [7.808, 2.2, 5.515], [9.248, 9.246, 14.693], [5.855, 5.99, 10.455], [3.26, 8.761, 6.083], [0.115, 6.489, 11.096], [5.09, 1.649, 5.25], [9.194, 1.832, 6.292], [2.048, 3.851, 13.53], [4.975, 9.748, 11.553], [9.324, 9.931, 8.445], [8.446, 4.878, 10.582], [3.969, 6.852, 8.949], [2.619, 8.9, 7.561], [6.53, 4.688, 8.267], [2.262, 8.83, 9.911], [7.246, 5.79, 11.263], [3.077, 2.262, 8.394], [6.088, 8.315, 7.213], [6.265, 6.781, 6.723], [9.303, 6.27, 10.182], [2.687, 1.258, 9.732], [3.602, 1.123, 5.736], [10.126, 2.146, 12.8], [8.343, 5.433, 6.423], [1.749, 6.509, 7.924], [7.008, 1.523, 12.245], [6.215, 9.635, 12.585], [5.746, 3.326, 8.644], [9.056, 0.897, 9.096], [5.214, 7.333, 9.854], [5.972, 8.356, 8.846], [3.092, 10.142, 5.233], [4.138, 3.494, 8.494], [1.313, 1.214, 17.843], [0.402, 7.744, 21.743], [0.45, 9.495, 23.698], [9.389, 4.954, 18.723], [1.816, 9.493, 22.223], [3.614, 0.214, 17.172], [9.602, 9.728, 19.74], [7.065, 2.486, 22.242], [0.519, 8.1, 19.65], [5.654, 0.741, 21.753], [7.693, 4.119, 19.441], [2.167, 1.524, 15.11], [9.657, 4.238, 23.334], [1.513, 6.656, 13.924], [8.509, 9.491, 23.764], [0.517, 4.157, 19.623], [9.484, 8.09, 13.615], [8.176, 4.236, 21.955], [6.585, 0.652, 17.784], [7.065, 5.988, 22.241], [3.252, 9.491, 23.758], [8.511, 5.991, 23.763], [1.816, 2.492, 22.221], [4.806, 1.395, 14.551], [3.015, 2.235, 18.209], [1.391, 6.088, 19.899], [7.938, 10.244, 14.365], [7.068, 9.488, 22.237], [1.582, 9.712, 20.119], [7.275, 6.404, 15.668], [5.695, 2.487, 23.714], [5.649, 4.236, 21.755], [1.815, 5.993, 22.223], [2.931, 7.744, 21.939], [1.934, 8.015, 18.096], [8.179, 7.738, 21.95], [9.655, 7.74, 23.333], [5.715, 7.531, 19.622], [4.542, 9.165, 19.272], [5.651, 7.732, 21.755], [8.51, 2.486, 23.767], [9.657, 0.74, 23.332], [5.696, 5.985, 23.714], [5.694, 5.989, 16.753], [0.399, 4.242, 21.742], [5.736, 0.655, 19.62], [1.607, 2.445, 20.088], [4.724, 3.858, 12.808], [0.452, 2.493, 23.699], [2.536, 6.073, 17.803], [6.866, 2.379, 20.083], [4.398, 4.241, 23.336], [5.694, 9.489, 23.704], [1.184, 4.868, 15.033], [0.614, 5.954, 16.685], [2.933, 0.741, 21.937], [9.541, 2.678, 19.695], [4.398, 7.74, 23.336], [2.021, 4.108, 18.182], [4.097, 1.655, 19.639], [0.129, 0.944, 19.554], [2.929, 4.245, 21.94], [0.451, 5.991, 23.7], [0.343, 1.298, 16.067], [0.404, 0.746, 21.742], [4.399, 0.74, 23.334], [4.091, 7.629, 16.568], [6.989, 5.896, 20.158], [8.182, 0.739, 21.947], [3.284, 7.323, 14.662], [3.252, 2.492, 23.75], [3.252, 5.994, 23.755], [8.198, 9.565, 18.046], [3.267, 9.235, 14.502], [9.315, 3.343, 13.945], [10.417, 6.722, 12.915], [3.291, 2.364, 13.214], [3.538, 0.28, 15.357], [4.738, 8.24, 11.081], [9.477, 7.624, 18.474], [10.481, 3.196, 15.517], [6.883, 9.387, 20.076], [10.479, 10.274, 14.888], [3.484, 9.019, 17.817], [6.724, 7.479, 17.902], [9.467, 0.732, 17.541], [3.006, 5.507, 15.877], [10.058, 1.459, 10.202], [4.431, 6.174, 18.64], [9.904, 5.129, 13.877], [6.219, 2.472, 16.066], [4.463, 2.93, 17.041], [8.939, 6.346, 16.86], [5.602, 4.591, 15.142]]}, "structure_after_r2SCAN": {"cell_angstrom": [10.5, 10.5, 29.0], "elements": "O Si Si O O Si Si O O Si O O O O O O Si Si O O O O O Si O O O O O Si O O Si Si Si O O O O O Si O Si O O Si O Si O O O O O O Si Si Si O Si O Si O O O O O Si Si Si O O O O O O O Hf O O Hf Hf O Hf O Hf O O Hf O O O Hf O O Hf O Hf O O Hf O O O O Hf O O O Hf Hf O O O Hf O Hf O Hf O O O Hf O Hf O Hf O O O Hf O O Hf O O Hf O Hf O O O Hf O O Ce O Ga Ga Ce Ga O O O O O Ga O O O O O O Ce O Ce O", "tags": "0111011010010010000011001111000001011000110100110100011000110100110110001221211212112121121222211112112222122112222121112112211212111221221121221111111111111111111111", "positions_angstrom": [[3.617, 1.126, 7.367], [10.181, 0.848, 11.696], [6.57, 1.472, 10.71], [7.583, 0.774, 9.714], [2.63, 7.328, 5.54], [5.618, 4.754, 13.429], [2.35, 10.302, 10.574], [6.095, 4.151, 5.777], [8.017, 2.557, 14.828], [1.507, 3.139, 6.163], [9.418, 0.23, 5.994], [7.014, 4.138, 17.508], [2.141, 4.634, 5.924], [0.182, 6.115, 5.986], [6.127, 2.917, 10.156], [10.441, 2.784, 5.83], [6.279, 2.517, 5.967], [1.749, 6.162, 6.316], [7.219, 9.412, 6.845], [8.988, 1.961, 7.917], [3.457, 10.244, 11.832], [8.988, 10.257, 11.932], [2.459, 2.173, 5.266], [8.832, 9.543, 6.946], [7.036, 5.039, 12.641], [5.326, 0.455, 10.567], [8.194, 7.036, 10.937], [9.091, 8.275, 15.954], [9.32, 8.074, 6.55], [2.61, 7.685, 8.636], [4.846, 8.746, 6.307], [6.202, 2.205, 7.566], [6.778, 5.261, 6.767], [7.611, -0.046, 12.792], [9.443, 6.507, 6.922], [1.089, 0.062, 11.547], [4.831, 6.18, 13.417], [1.699, 2.822, 7.758], [9.465, 6.393, 8.553], [7.808, 2.2, 5.515], [9.38, 9.01, 14.542], [5.898, 5.976, 10.44], [3.26, 8.761, 6.083], [0.214, 6.246, 11.037], [5.09, 1.649, 5.25], [9.194, 1.832, 6.292], [2.229, 3.62, 13.446], [4.992, 9.715, 11.559], [9.324, 9.931, 8.445], [8.473, 4.752, 10.426], [3.969, 6.852, 8.949], [2.619, 8.9, 7.561], [6.53, 4.688, 8.267], [2.251, 8.783, 9.898], [7.309, 5.653, 11.18], [3.077, 2.262, 8.394], [6.088, 8.315, 7.213], [6.265, 6.781, 6.723], [9.372, 6.138, 10.158], [2.698, 1.231, 9.717], [3.602, 1.123, 5.736], [10.206, 2.007, 12.787], [8.343, 5.433, 6.423], [1.749, 6.509, 7.924], [7.121, 1.45, 12.246], [6.261, 9.568, 12.544], [5.746, 3.326, 8.644], [9.033, 0.89, 9.091], [5.23, 7.309, 9.847], [5.972, 8.356, 8.846], [3.092, 10.142, 5.233], [4.138, 3.494, 8.494], [1.532, 0.816, 17.663], [0.687, 7.382, 21.565], [0.736, 9.133, 23.52], [9.589, 4.622, 18.611], [2.102, 9.132, 22.045], [3.871, -0.106, 16.994], [9.868, 9.368, 19.573], [7.35, 2.125, 22.063], [0.788, 7.763, 19.463], [5.939, 0.38, 21.575], [7.891, 3.783, 19.271], [2.334, 1.23, 14.983], [9.942, 3.876, 23.155], [1.681, 6.438, 13.855], [8.794, 9.129, 23.585], [0.719, 3.784, 19.464], [9.623, 7.914, 13.409], [8.462, 3.875, 21.776], [6.797, 0.351, 17.613], [7.35, 5.626, 22.063], [3.537, 9.13, 23.579], [8.796, 5.629, 23.585], [2.101, 2.131, 22.042], [4.977, 1.119, 14.396], [3.216, 1.854, 18.059], [1.65, 5.73, 19.709], [8.053, 10.017, 14.283], [7.354, 9.127, 22.059], [1.86, 9.348, 19.933], [7.493, 6.068, 15.491], [5.98, 2.125, 23.536], [5.935, 3.874, 21.577], [2.1, 5.632, 22.045], [3.216, 7.382, 21.761], [2.238, 7.669, 17.891], [8.465, 7.377, 21.772], [9.94, 7.378, 23.155], [5.99, 7.205, 19.452], [4.825, 8.84, 19.073], [5.936, 7.371, 21.576], [8.795, 2.125, 23.588], [9.943, 0.378, 23.154], [5.981, 5.623, 23.536], [5.89, 5.704, 16.564], [0.685, 3.88, 21.563], [5.976, 0.314, 19.456], [1.866, 2.08, 19.904], [4.872, 3.549, 12.645], [0.738, 2.131, 23.52], [2.723, 5.685, 17.746], [7.127, 2.014, 19.905], [4.684, 3.879, 23.157], [5.98, 9.127, 23.526], [1.403, 4.654, 14.946], [0.828, 5.625, 16.632], [3.219, 0.379, 21.759], [9.794, 2.308, 19.537], [4.684, 7.378, 23.157], [2.19, 3.719, 18.0], [4.368, 1.344, 19.46], [0.377, 0.582, 19.396], [3.215, 3.884, 21.761], [0.736, 5.629, 23.521], [0.497, 1.037, 15.938], [0.69, 0.385, 21.563], [4.685, 0.378, 23.156], [4.553, 7.446, 16.28], [7.228, 5.558, 19.983], [8.467, 0.378, 21.768], [3.512, 7.083, 14.511], [3.538, 2.13, 23.572], [3.538, 5.632, 23.576], [8.432, 9.22, 17.881], [3.456, 8.983, 14.266], [9.466, 3.183, 13.962], [10.581, 6.505, 12.855], [3.42, 2.094, 13.104], [3.718, -0.012, 15.188], [4.744, 8.219, 11.065], [9.758, 7.322, 18.265], [10.701, 2.98, 15.457], [7.161, 9.036, 19.891], [10.604, 10.047, 14.736], [3.804, 8.663, 17.592], [7.015, 7.128, 17.748], [9.656, 0.438, 17.397], [3.229, 5.322, 15.782], [10.04, 1.448, 10.192], [4.657, 5.906, 18.436], [10.067, 4.954, 13.88], [6.365, 2.133, 15.998], [4.572, 2.678, 16.866], [9.147, 6.003, 16.704], [5.736, 4.296, 14.988]]}, "run_times": ["melt and quench of 2 cells with the learned potential PET-MAD, 64 runs (166 atoms): 2,570 to 5,156 s each on 4 vCPUs (AMD EPYC, Intel Xeon).", "r²SCAN relaxation, 128 runs (166 atoms): 388 to 4,850 s each on 16 vCPUs (AMD EPYC, Intel Xeon).", "HSE06 single point, 4 runs (166 atoms): 879 to 1,239 s each on 16 vCPUs (AMD EPYC, Intel Xeon)."]}